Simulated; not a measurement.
{"material": "NiGe on β-Ga₂O₃(001)", "family": "contacts to zinc oxide and gallium oxide", "design": {"semiconductor": "beta-Ga2O3", "face": "(001)", "contact": "NiGe"}, "name": "NiGe on β-Ga₂O₃(001)", "semiconductor": "beta-Ga2O3", "semiconductor_face": "(001)", "contact": "NiGe", "contact_structure": "MnP type", "contact_space_group": "Pnma", "spin": "none, so any magnetic order is left out", "terminating_element": null, "segregated_element": null, "method": "Periodic cells of alternating semiconductor and contact, each with two interfaces and its own orientation of the contact, which takes the strain. The learned potential PET-MAD chose each cell's endings and arrangement. The DFT code then relaxed all but the semiconductor's middle in r²SCAN (PAW, 480 eV). A barrier joins r²SCAN's Fermi level to the bulk's HSE06 band edges through the electrostatic potential in that middle. It and the interface energy are means of the cell's two interfaces. The interface energy is against the bulk semiconductor and the strained contact, whose strain energy is the learned potential's, at the chemical potentials given, and against the pure element for any added atoms. A relaxation has settled once its forces are under 0.12 eV/Å and the next step promises under 0.03 eV, or once they are under 0.35 eV/Å and two steps have gained under 0.03 eV.", "check_against_measurements": {"summary": "This method failed its comparison with measurements on such contacts. Against published electron barriers of 28 contacts on ZnO and β-Ga₂O₃, it was 0.57 eV off (root mean square), and 0.28 eV too low on average. The difference between two contacts was 0.75 eV off, which is worse than the 0.25 eV of predicting none, as it makes barriers vary with the metal far more than measured ones do. Compounds and interface energies are unchecked. That comparison came before the search was made to favour stoichiometric faces, and a rerun of most of its cases was still worse than predicting none. The calculated gaps of ZnO and β-Ga₂O₃ are only 2.50 and 4.19 eV, against a measured 3.35 (as quoted in Allen's thesis, University of Canterbury, 2008) and 4.88 (as quoted by Mock et al., Physical Review B 96, 245205, 2017), so hole barriers are probably too low. So these values are this method's, and aren't known to be a real contact's.", "properties": {}}, "notes": ["every interface is clean and at 0 K; the search lets the outer 3 to 4 Å of each crystal mix, which for a reactive metal can take up most or all of the contact, as that may be only 11 Å thick", "the search is short and can miss the lowest arrangement, and the barriers have no image lowering or band bending", "the k-mesh is shifted to leave out the zone's centre, so states at a band's very edge aren't sampled; a negative barrier means that the Fermi level lies in the band, and its size is rough"], "caution": "Some of these results are doubtful; see the notes after them.", "electron_barrier_eV": 0.5, "hole_barrier_eV": 3.68, "hse06_band_gap_eV": 4.19, "interface_energy_J_per_m2": 0.79, "values_are": "means over the cells", "cells_without_a_result": 0, "barrier_standard_error_eV": 0.16, "barrier_standard_error_is": "from the 0.27 eV by which such a contact's cells usually scatter", "chemical_potentials_against_the_elements_eV": {"Ga": -2.61, "O": -1.74, "Ni": -0.26, "Ge": -0.26}, "cells": [{"contact_face": "(110)", "contact_strains_percent": [5.6, -4.0], "area_angstrom2": 74.5, "formula": "Ga64Ge36Ni31O107", "electron_barrier_eV": 0.3, "hole_barrier_eV": 3.89, "interface_energy_J_per_m2": 0.59, "rough_electron_barriers_at_the_semiconductors_upper_and_lower_faces_from_the_field_in_its_middle_eV": [0.48, 0.11], "k_mesh": [4, 2, 1], "largest_force_eV_per_angstrom": 0.114, "relaxation_settled": true, "thickest_mixed_layer_angstrom": 0.6, "contact_atoms": 67, "contact_atoms_over_3.6_angstrom_from_the_semiconductors": 35, "structure_from_the_learned_potential": {"lattice_angstrom": [[-6.077, 0.0, 0.0], [0.0, -12.256, 0.0], [2.146, -1.86, 36.828]], "species": ["Ge", "Ge", "Ge", "Ge", "Ni", "Ni", "Ni", "Ni", "Ge", "Ge", "Ge", "Ni", "Ni", "Ge", "Ni", "O", "Ge", "Ge", "Ge", "Ge", "O", "O", "O", "O", "O", "O", "O", "O", "Ga", "Ga", "Ga", "Ga", "O", "O", "O", "O", "Ga", "Ga", "Ga", "Ga", "O", "O", "O", "O", "O", "O", "O", "O", "Ga", "Ga", "Ga", "Ga", "O", "O", "O", "O", "Ga", "Ga", "Ga", "Ga", "O", "O", "O", "O", "O", "O", "O", "O", "Ga", "Ga", "Ga", "Ga", "O", "O", "O", "O", "Ga", "Ga", "Ga", "Ga", "O", "O", "O", "O", "O", "O", "O", "O", "Ga", "Ga", "Ga", "Ga", "O", "O", "O", "O", "Ga", "Ga", "Ga", "Ga", "O", "O", "O", "O", "O", "O", "O", "O", "Ga", "Ga", "Ga", "Ga", "O", "O", "O", "O", "Ga", "Ga", "Ga", "Ga", "O", "O", "O", "O", "O", "O", "O", "O", "Ga", "Ga", "Ga", "Ga", "O", "O", "O", "O", "Ga", "Ga", "Ga", "Ga", "O", "O", "O", "O", "O", "O", "O", "O", "Ga", "Ga", "Ga", "Ga", "O", "O", "O", "O", "Ga", "Ga", "Ga", "Ga", "O", "O", "O", "O", "O", "O", "O", "O", "Ga", "Ga", "Ga", "Ga", "O", "O", "O", "O", "Ga", "Ga", "Ga", "Ga", "O", "O", "O", "O", "O", "O", "O", "O", "Ge", "Ge", "Ge", "Ge", "O", "O", "Ni", "Ni", "Ge", "Ni", "Ni", "Ge", "Ge", "Ge", "Ni", "Ni", "Ni", "Ni", "Ge", "Ge", "Ge", "Ge", "Ni", "Ni", "Ni", "Ni", "Ge", "Ge", "Ge", "Ge", "Ni", "Ni", "Ni", "Ni", "Ge", "Ge", "Ge", "Ge", "Ni", "Ni", "Ni", "Ni", "Ge", "Ge", "Ge", "Ge", "Ni", "Ni", "Ni", "Ni"], "cartesian_positions_angstrom": [[-0.988, -12.142, -15.779], [-0.913, -6.097, -15.763], [-4.477, -6.988, -15.402], [-4.237, -0.922, -15.347], [-5.276, -10.797, -15.112], [-2.345, -7.736, -14.884], [-5.242, -4.741, -14.782], [-2.104, -1.77, -14.823], [-3.154, -3.831, -14.229], [-0.772, -9.443, -14.16], [-3.163, -10.302, -14.182], [-6.048, -0.769, -13.905], [-4.724, -8.627, -13.78], [-0.474, -3.197, -13.624], [-1.496, -5.413, -13.618], [-3.031, -11.581, -12.748], [-4.464, -0.439, -12.341], [-0.039, -6.765, -12.316], [-2.844, -6.863, -12.301], [-1.61, -0.633, -12.329], [-4.46, -7.934, -11.862], [-3.114, -1.741, -11.839], [-0.382, -2.436, -11.864], [-1.463, -8.019, -11.714], [-3.026, -6.06, -10.67], [-6.051, -6.022, -10.651], [-1.479, -12.214, -10.657], [-4.601, -12.173, -10.635], [-3.069, -2.72, -10.197], [-4.526, -8.876, -10.163], [-0.062, -2.874, -10.105], [-1.49, -8.915, -10.073], [-6.038, -9.906, -10.065], [-3.023, -9.914, -10.037], [-4.55, -3.781, -10.021], [-1.624, -3.808, -9.88], [-3.035, -11.806, -9.501], [-4.538, -5.667, -9.49], [-1.53, -5.683, -9.477], [-6.08, -11.814, -9.48], [-4.553, -7.583, -8.837], [-3.045, -1.436, -8.839], [-0.008, -1.487, -8.841], [-1.512, -7.578, -8.797], [-1.515, -11.616, -8.154], [-4.561, -11.626, -8.142], [-6.072, -5.494, -8.137], [-3.052, -5.521, -8.121], [-4.558, -1.296, -7.42], [-1.519, -1.302, -7.418], [-6.076, -7.413, -7.406], [-3.04, -7.417, -7.398], [-0.003, -9.339, -7.183], [-3.038, -9.34, -7.178], [-4.556, -3.21, -7.168], [-1.518, -3.207, -7.131], [-3.038, -4.184, -6.794], [-4.56, -10.31, -6.797], [-1.52, -10.311, -6.792], [-6.074, -4.182, -6.786], [-4.562, -7.059, -6.274], [-3.037, -0.92, -6.281], [-1.518, -7.048, -6.269], [-0.0, -0.919, -6.282], [-4.558, -10.772, -5.043], [-3.04, -4.652, -5.039], [-1.519, -10.777, -5.041], [0.002, -4.655, -5.036], [-4.557, -7.505, -4.484], [-3.038, -1.377, -4.484], [-1.519, -7.505, -4.484], [0.0, -1.377, -4.484], [-4.557, -2.371, -4.196], [-3.038, -8.498, -4.196], [-1.519, -2.371, -4.196], [0.0, -8.498, -4.196], [-4.557, -4.28, -3.866], [-3.038, -10.408, -3.866], [-1.519, -4.28, -3.866], [0.0, -10.408, -3.866], [-4.557, -6.171, -3.178], [-3.038, -0.043, -3.178], [-1.519, -6.171, -3.178], [0.0, -0.043, -3.178], [-4.557, -10.242, -2.462], [-3.038, -4.115, -2.462], [-1.519, -10.242, -2.462], [0.0, -4.115, -2.462], [-4.557, -12.133, -1.775], [-3.038, -6.005, -1.775], [-1.519, -12.133, -1.775], [0.0, -6.005, -1.775], [-4.557, -1.787, -1.445], [-3.038, -7.915, -1.445], [-1.519, -1.787, -1.445], [0.0, -7.915, -1.445], [-4.557, -8.908, -1.156], [-3.038, -2.78, -1.156], [-1.519, -8.908, -1.156], [0.0, -2.78, -1.156], [-4.557, -5.652, -0.616], [-3.038, -11.78, -0.616], [-1.519, -5.652, -0.616], [0.0, -11.78, -0.616], [-4.557, -9.376, 0.616], [-3.038, -3.248, 0.616], [-1.519, -9.376, 0.616], [0.0, -3.248, 0.616], [-4.557, -6.119, 1.156], [-3.038, -12.247, 1.156], [-1.519, -6.119, 1.156], [0.0, -12.247, 1.156], [-4.557, -0.985, 1.445], [-3.038, -7.113, 1.445], [-1.519, -0.985, 1.445], [0.0, -7.113, 1.445], [-4.557, -2.894, 1.775], [-3.038, -9.022, 1.775], [-1.519, -2.894, 1.775], [0.0, -9.022, 1.775], [-4.557, -4.785, 2.462], [-3.038, -10.913, 2.462], [-1.519, -4.785, 2.462], [0.0, -10.913, 2.462], [-4.557, -8.857, 3.178], [-3.038, -2.729, 3.178], [-1.519, -8.857, 3.178], [0.0, -2.729, 3.178], [-4.557, -10.747, 3.866], [-3.038, -4.619, 3.866], [-1.519, -10.747, 3.866], [0.0, -4.619, 3.866], [-4.557, -0.401, 4.196], [-3.038, -6.529, 4.196], [-1.519, -0.401, 4.196], [0.0, -6.529, 4.196], [-4.557, -7.522, 4.484], [-3.038, -1.394, 4.484], [-1.519, -7.522, 4.484], [0.0, -1.394, 4.484], [-4.559, -4.259, 5.042], [-3.035, -10.367, 5.024], [-1.52, -4.257, 5.043], [0.0, -10.368, 5.026], [-4.574, -7.951, 6.284], [-3.02, -1.863, 6.272], [-1.53, -7.944, 6.282], [0.013, -1.867, 6.268], [-6.068, -10.869, 6.767], [-3.028, -10.866, 6.767], [-4.562, -4.709, 6.806], [-1.526, -4.706, 6.806], [-4.547, -11.84, 7.101], [-3.044, -5.681, 7.164], [-1.511, -11.829, 7.144], [-0.008, -5.676, 7.184], [-3.054, -7.585, 7.419], [-0.019, -7.584, 7.424], [-4.539, -1.497, 7.418], [-1.5, -1.493, 7.423], [-3.047, -9.522, 8.072], [-0.037, -9.53, 8.084], [-4.52, -3.398, 8.146], [-1.482, -3.406, 8.163], [-6.071, -1.31, 8.798], [-3.004, -1.328, 8.826], [-4.564, -7.445, 8.859], [-1.541, -7.447, 8.863], [-4.643, -9.393, 9.381], [-1.614, -9.398, 9.439], [-6.01, -3.236, 9.493], [-2.968, -3.206, 9.556], [-4.582, -11.266, 9.848], [-2.879, -5.096, 10.008], [-1.56, -11.274, 10.017], [-5.894, -5.128, 10.067], [-0.021, -0.003, 10.114], [-3.082, -0.025, 10.163], [-1.358, -6.132, 10.189], [-4.365, -6.17, 10.242], [-3.199, -9.13, 10.58], [-0.132, -9.018, 10.592], [-4.542, -2.712, 10.616], [-1.396, -2.78, 10.688], [-3.106, -0.829, 11.855], [-5.785, -0.524, 11.874], [-3.868, -6.92, 11.9], [-1.059, -6.822, 11.927], [-4.496, -1.997, 12.285], [-3.64, -8.711, 12.26], [-0.421, -8.501, 12.282], [-1.407, -2.68, 12.51], [-3.025, -3.509, 12.603], [-1.998, -9.148, 12.898], [-2.429, -6.344, 13.375], [-2.22, -0.522, 13.593], [-0.085, -11.847, 13.576], [-5.696, -3.436, 13.707], [-5.157, -9.558, 13.697], [-3.666, -4.56, 14.065], [-0.219, -5.657, 14.102], [-3.719, -11.208, 14.353], [-1.586, -10.258, 14.666], [-4.644, -1.118, 14.806], [-4.664, -7.175, 14.87], [-1.606, -4.179, 15.178], [-2.495, -7.802, 15.355], [-2.474, -1.901, 15.4], [-6.067, -8.836, 15.704], [-5.994, -2.697, 15.856], [-0.762, -0.429, 16.023], [-0.717, -6.576, 16.312], [-3.825, -3.553, 16.287], [-3.822, -9.605, 16.128], [-4.67, -11.95, 16.782], [-4.597, -5.812, 16.829], [-2.053, -4.903, 17.292], [-2.013, -10.934, 16.967], [-2.847, -0.987, 17.604], [-2.831, -7.155, 17.72], [-5.894, -4.082, 17.778], [-5.919, -10.197, 17.678], [-0.672, -1.745, 18.215], [-0.653, -7.929, 18.284], [-4.065, -2.754, 18.595], [-4.123, -8.922, 18.512], [-4.915, -0.438, 19.075], [-4.943, -6.619, 19.079], [-1.886, -3.524, 19.209], [-1.956, -9.644, 19.103], [-2.716, -11.891, 19.562], [-2.77, -5.824, 19.79], [-0.096, -4.894, 20.05], [-0.16, -10.95, 19.949], [-0.956, -0.988, 20.477], [-0.959, -7.152, 20.596], [-3.968, -4.036, 20.649], [-4.046, -10.244, 20.604]]}, "structure_relaxed_in_r2scan": {"lattice_angstrom": [[-6.077, 0.0, 0.0], [0.0, -12.256, 0.0], [2.134, -1.894, 36.816]], "species": ["Ge", "Ge", "Ge", "Ge", "Ni", "Ni", "Ni", "Ni", "Ge", "Ge", "Ge", "Ni", "Ni", "Ge", "Ni", "O", "Ge", "Ge", "Ge", "Ge", "O", "O", "O", "O", "O", "O", "O", "O", "Ga", "Ga", "Ga", "Ga", "O", "O", "O", "O", "Ga", "Ga", "Ga", "Ga", "O", "O", "O", "O", "O", "O", "O", "O", "Ga", "Ga", "Ga", "Ga", "O", "O", "O", "O", "Ga", "Ga", "Ga", "Ga", "O", "O", "O", "O", "O", "O", "O", "O", "Ga", "Ga", "Ga", "Ga", "O", "O", "O", "O", "Ga", "Ga", "Ga", "Ga", "O", "O", "O", "O", "O", "O", "O", "O", "Ga", "Ga", "Ga", "Ga", "O", "O", "O", "O", "Ga", "Ga", "Ga", "Ga", "O", "O", "O", "O", "O", "O", "O", "O", "Ga", "Ga", "Ga", "Ga", "O", "O", "O", "O", "Ga", "Ga", "Ga", "Ga", "O", "O", "O", "O", "O", "O", "O", "O", "Ga", "Ga", "Ga", "Ga", "O", "O", "O", "O", "Ga", "Ga", "Ga", "Ga", "O", "O", "O", "O", "O", "O", "O", "O", "Ga", "Ga", "Ga", "Ga", "O", "O", "O", "O", "Ga", "Ga", "Ga", "Ga", "O", "O", "O", "O", "O", "O", "O", "O", "Ga", "Ga", "Ga", "Ga", "O", "O", "O", "O", "Ga", "Ga", "Ga", "Ga", "O", "O", "O", "O", "O", "O", "O", "O", "Ge", "Ge", "Ge", "Ge", "O", "O", "Ni", "Ni", "Ge", "Ni", "Ni", "Ge", "Ge", "Ge", "Ni", "Ni", "Ni", "Ni", "Ge", "Ge", "Ge", "Ge", "Ni", "Ni", "Ni", "Ni", "Ge", "Ge", "Ge", "Ge", "Ni", "Ni", "Ni", "Ni", "Ge", "Ge", "Ge", "Ge", "Ni", "Ni", "Ni", "Ni", "Ge", "Ge", "Ge", "Ge", "Ni", "Ni", "Ni", "Ni"], "cartesian_positions_angstrom": [[-1.069, -12.05, -15.691], [-0.95, -6.066, -15.742], [-4.544, -6.905, -15.34], [-4.289, -0.902, -15.297], [-5.334, -10.726, -15.11], [-2.418, -7.706, -14.932], [-5.337, -4.667, -14.807], [-2.171, -1.704, -14.766], [-3.307, -3.719, -14.127], [-0.803, -9.372, -14.135], [-3.251, -10.159, -14.207], [-6.099, -0.707, -13.867], [-4.833, -8.428, -13.617], [-0.615, -3.226, -13.586], [-1.72, -5.417, -13.653], [-3.085, -11.464, -12.697], [-4.503, -0.373, -12.32], [-0.167, -6.709, -12.486], [-2.892, -6.899, -12.243], [-1.686, -0.487, -12.355], [-4.194, -8.124, -11.735], [-3.13, -1.66, -11.798], [-0.32, -2.446, -11.902], [-1.478, -8.008, -11.689], [-3.023, -6.031, -10.628], [-6.032, -6.03, -10.732], [-1.488, -12.173, -10.636], [-4.599, -12.127, -10.594], [-3.056, -2.704, -10.215], [-4.484, -8.908, -10.103], [-0.045, -2.853, -10.15], [-1.473, -8.903, -10.083], [-6.023, -9.894, -9.976], [-2.976, -9.924, -9.859], [-4.537, -3.758, -9.988], [-1.606, -3.777, -9.866], [-3.027, -11.805, -9.482], [-4.544, -5.667, -9.541], [-1.501, -5.672, -9.529], [-6.084, -11.799, -9.466], [-4.551, -7.577, -8.795], [-3.036, -1.436, -8.816], [-0.003, -1.484, -8.835], [-1.495, -7.563, -8.784], [-1.498, -11.63, -8.108], [-4.561, -11.63, -8.097], [-6.064, -5.482, -8.158], [-3.044, -5.51, -8.108], [-4.555, -1.29, -7.426], [-1.514, -1.299, -7.424], [-6.069, -7.394, -7.422], [-3.034, -7.382, -7.41], [0.001, -9.318, -7.122], [-3.035, -9.308, -7.096], [-4.552, -3.198, -7.124], [-1.514, -3.198, -7.095], [-3.034, -4.184, -6.803], [-4.555, -10.296, -6.789], [-1.518, -10.297, -6.79], [-6.07, -4.18, -6.803], [-4.562, -7.035, -6.256], [-3.033, -0.925, -6.266], [-1.508, -7.03, -6.255], [0.004, -0.93, -6.268], [-4.558, -10.764, -5.024], [-3.039, -4.633, -5.026], [-1.518, -10.766, -5.025], [0.003, -4.636, -5.03], [-4.557, -7.505, -4.484], [-3.038, -1.377, -4.484], [-1.519, -7.505, -4.484], [0.0, -1.377, -4.484], [-4.557, -2.371, -4.196], [-3.038, -8.498, -4.196], [-1.519, -2.371, -4.196], [0.0, -8.498, -4.196], [-4.557, -4.28, -3.866], [-3.038, -10.408, -3.866], [-1.519, -4.28, -3.866], [0.0, -10.408, -3.866], [-4.557, -6.171, -3.178], [-3.038, -0.043, -3.178], [-1.519, -6.171, -3.178], [0.0, -0.043, -3.178], [-4.557, -10.242, -2.462], [-3.038, -4.115, -2.462], [-1.519, -10.242, -2.462], [0.0, -4.115, -2.462], [-4.557, -12.133, -1.775], [-3.038, -6.005, -1.775], [-1.519, -12.133, -1.775], [0.0, -6.005, -1.775], [-4.557, -1.787, -1.445], [-3.038, -7.915, -1.445], [-1.519, -1.787, -1.445], [0.0, -7.915, -1.445], [-4.557, -8.908, -1.156], [-3.038, -2.78, -1.156], [-1.519, -8.908, -1.156], [0.0, -2.78, -1.156], [-4.557, -5.652, -0.616], [-3.038, -11.78, -0.616], [-1.519, -5.652, -0.616], [0.0, -11.78, -0.616], [-4.557, -9.376, 0.616], [-3.038, -3.248, 0.616], [-1.519, -9.376, 0.616], [0.0, -3.248, 0.616], [-4.557, -6.119, 1.156], [-3.038, -12.247, 1.156], [-1.519, -6.119, 1.156], [0.0, -12.247, 1.156], [-4.557, -0.985, 1.445], [-3.038, -7.113, 1.445], [-1.519, -0.985, 1.445], [0.0, -7.113, 1.445], [-4.557, -2.894, 1.775], [-3.038, -9.022, 1.775], [-1.519, -2.894, 1.775], [0.0, -9.022, 1.775], [-4.557, -4.785, 2.462], [-3.038, -10.913, 2.462], [-1.519, -4.785, 2.462], [0.0, -10.913, 2.462], [-4.557, -8.857, 3.178], [-3.038, -2.729, 3.178], [-1.519, -8.857, 3.178], [0.0, -2.729, 3.178], [-4.557, -10.747, 3.866], [-3.038, -4.619, 3.866], [-1.519, -10.747, 3.866], [0.0, -4.619, 3.866], [-4.557, -0.401, 4.196], [-3.038, -6.529, 4.196], [-1.519, -0.401, 4.196], [0.0, -6.529, 4.196], [-4.557, -7.522, 4.484], [-3.038, -1.394, 4.484], [-1.519, -7.522, 4.484], [0.0, -1.394, 4.484], [-4.563, -4.268, 5.028], [-3.038, -10.391, 5.013], [-1.522, -4.266, 5.029], [-0.002, -10.392, 5.016], [-4.585, -7.969, 6.257], [-3.033, -1.884, 6.257], [-1.54, -7.955, 6.262], [0.001, -1.878, 6.26], [-6.079, -10.887, 6.772], [-3.04, -10.885, 6.77], [-4.578, -4.713, 6.81], [-1.542, -4.711, 6.81], [-4.559, -11.872, 7.063], [-3.06, -5.698, 7.1], [-1.522, -11.862, 7.099], [-0.024, -5.691, 7.126], [-3.069, -7.601, 7.413], [-0.032, -7.597, 7.417], [-4.553, -1.53, 7.432], [-1.517, -1.525, 7.434], [-3.064, -9.53, 8.042], [-0.055, -9.535, 8.057], [-4.555, -3.409, 8.148], [-1.503, -3.414, 8.16], [-6.096, -1.338, 8.816], [-3.028, -1.345, 8.805], [-4.599, -7.454, 8.794], [-1.565, -7.446, 8.831], [-4.674, -9.382, 9.384], [-1.637, -9.38, 9.44], [-6.042, -3.258, 9.544], [-2.993, -3.23, 9.588], [-4.619, -11.266, 9.774], [-2.958, -5.136, 9.923], [-1.586, -11.269, 9.923], [-5.968, -5.154, 10.017], [-0.055, 0.019, 10.097], [-3.109, 0.002, 10.108], [-1.439, -6.141, 10.204], [-4.445, -6.194, 10.217], [-3.212, -9.127, 10.542], [-0.141, -9.034, 10.573], [-4.541, -2.762, 10.659], [-1.453, -2.878, 10.736], [-3.184, -0.756, 11.776], [-5.881, -0.51, 11.851], [-4.142, -7.002, 11.823], [-1.215, -6.897, 11.888], [-4.613, -1.821, 12.249], [-3.637, -8.7, 12.244], [-0.419, -8.492, 12.284], [-1.412, -2.88, 12.608], [-2.655, -4.256, 12.714], [-1.989, -9.214, 12.812], [-2.054, -6.16, 13.556], [-2.23, -0.675, 13.536], [-0.097, -11.839, 13.716], [-5.481, -3.351, 13.728], [-5.125, -9.553, 13.719], [-3.556, -4.624, 14.337], [0.062, -5.562, 14.188], [-3.631, -11.198, 14.275], [-1.559, -10.154, 14.658], [-4.523, -1.076, 14.849], [-4.494, -7.112, 14.983], [-1.388, -4.162, 15.34], [-2.334, -7.803, 15.286], [-2.297, -1.898, 15.424], [-5.962, -8.795, 15.734], [-5.806, -2.652, 15.917], [-0.623, -0.404, 16.162], [-0.61, -6.523, 16.337], [-3.633, -3.465, 16.481], [-3.733, -9.567, 16.117], [-4.531, -11.893, 16.783], [-4.505, -5.769, 16.901], [-1.99, -4.947, 17.389], [-1.94, -10.893, 16.967], [-2.844, -1.058, 17.634], [-2.802, -7.206, 17.661], [-5.856, -4.109, 17.8], [-5.859, -10.231, 17.712], [-0.636, -1.738, 18.235], [-0.612, -7.902, 18.323], [-4.134, -2.725, 18.738], [-4.11, -8.9, 18.518], [-4.944, -0.376, 19.103], [-4.955, -6.543, 19.114], [-1.932, -3.453, 19.205], [-1.934, -9.599, 19.151], [-2.734, -11.875, 19.534], [-2.775, -5.816, 19.798], [-0.167, -4.869, 20.091], [-0.199, -10.956, 19.972], [-1.045, -1.006, 20.464], [-0.986, -7.126, 20.678], [-4.023, -4.099, 20.756], [-4.079, -10.243, 20.561]]}}, {"contact_face": "(110)", "contact_strains_percent": [4.7, -3.2], "area_angstrom2": 74.5, "formula": "Ga64Ge40Ni39O104", "electron_barrier_eV": 0.65, "hole_barrier_eV": 3.54, "interface_energy_J_per_m2": 0.87, "k_mesh": [4, 2, 1], "largest_force_eV_per_angstrom": 0.061, "relaxation_settled": true, "thickest_mixed_layer_angstrom": 0.0, "contact_atoms": 79, "contact_atoms_over_3.6_angstrom_from_the_semiconductors": 49, "structure_from_the_learned_potential": {"lattice_angstrom": [[-6.077, 0.0, 0.0], [0.0, -12.256, 0.0], [-1.562, -5.485, 38.369]], "species": ["Ni", "Ni", "Ni", "Ni", "Ge", "Ge", "Ge", "Ge", "Ni", "Ni", "Ni", "Ni", "Ge", "Ge", "Ni", "Ni", "Ge", "Ge", "O", "O", "O", "O", "O", "O", "O", "O", "Ga", "Ga", "Ga", "O", "O", "Ga", "O", "O", "Ga", "Ga", "Ga", "Ga", "O", "O", "O", "O", "O", "O", "O", "O", "Ga", "Ga", "Ga", "Ga", "O", "O", "O", "O", "Ga", "Ga", "Ga", "Ga", "O", "O", "O", "O", "O", "O", "O", "O", "Ga", "Ga", "Ga", "Ga", "O", "O", "O", "O", "Ga", "Ga", "Ga", "Ga", "O", "O", "O", "O", "O", "O", "O", "O", "Ga", "Ga", "Ga", "Ga", "O", "O", "O", "O", "Ga", "Ga", "Ga", "Ga", "O", "O", "O", "O", "O", "O", "O", "O", "Ga", "Ga", "Ga", "Ga", "O", "O", "O", "O", "Ga", "Ga", "Ga", "Ga", "O", "O", "O", "O", "O", "O", "O", "O", "Ga", "Ga", "Ga", "Ga", "O", "O", "O", "O", "Ga", "Ga", "Ga", "Ga", "O", "O", "O", "O", "O", "O", "O", "O", "Ga", "Ga", "Ga", "Ga", "O", "O", "O", "O", "Ga", "Ga", "Ga", "Ga", "O", "O", "O", "O", "O", "O", "O", "O", "Ga", "Ga", "Ga", "Ga", "O", "O", "O", "Ga", "O", "Ga", "Ga", "Ga", "O", "O", "O", "O", "O", "O", "O", "O", "Ge", "Ge", "Ni", "Ni", "Ge", "Ge", "Ni", "Ni", "Ni", "Ge", "Ge", "Ge", "Ge", "Ni", "Ni", "Ni", "Ni", "Ge", "Ge", "Ge", "Ge", "Ni", "Ni", "Ni", "Ni", "Ge", "Ge", "Ge", "Ge", "Ni", "Ni", "Ni", "Ni", "Ge", "Ge", "Ge", "Ge", "Ni", "Ni", "Ni", "Ni", "Ge", "Ge", "Ge", "Ge", "Ni", "Ni", "Ni", "Ni", "Ge", "Ge", "Ge", "Ge", "Ni", "Ni", "Ni", "Ni", "Ge", "Ge", "Ge", "Ge"], "cartesian_positions_angstrom": [[-3.237, -3.458, -15.049], [-0.163, -6.479, -15.071], [-3.152, -9.561, -15.014], [-0.152, -0.348, -14.888], [-4.036, -7.378, -14.68], [-3.974, -1.312, -14.463], [-4.92, -4.818, -14.06], [-4.833, -10.864, -13.986], [-2.688, -5.691, -13.86], [-2.6, -11.728, -13.728], [-5.534, -8.729, -13.586], [-5.731, -2.68, -13.646], [-1.498, -9.749, -13.129], [-1.753, -3.702, -13.149], [-4.754, -0.382, -12.495], [-0.428, -5.492, -12.501], [-1.514, -0.778, -12.231], [-3.069, -7.046, -12.125], [-2.535, -2.356, -11.903], [-4.521, -8.143, -11.877], [-6.029, -1.81, -11.831], [-1.827, -8.374, -11.784], [-0.048, -5.963, -10.726], [-4.542, -12.162, -10.682], [-1.529, -12.236, -10.629], [-3.047, -6.112, -10.608], [-4.608, -8.901, -10.181], [-6.012, -2.734, -10.154], [-2.963, -2.8, -10.102], [-4.507, -3.767, -10.085], [-0.04, -9.93, -10.038], [-1.57, -8.952, -10.003], [-1.435, -3.774, -9.887], [-3.102, -9.927, -9.884], [-4.623, -5.69, -9.552], [-6.038, -11.828, -9.521], [-3.082, -11.82, -9.515], [-1.484, -5.673, -9.49], [-4.597, -7.588, -8.846], [-3.037, -1.464, -8.832], [-6.06, -1.458, -8.812], [-1.515, -7.574, -8.799], [-3.045, -5.498, -8.147], [-1.516, -11.633, -8.145], [-6.062, -5.508, -8.113], [-4.565, -11.643, -8.108], [-1.518, -1.279, -7.414], [-3.045, -7.396, -7.414], [-6.072, -7.414, -7.401], [-4.561, -1.285, -7.4], [-4.557, -3.206, -7.17], [-0.005, -9.338, -7.167], [-3.032, -9.318, -7.133], [-1.525, -3.196, -7.127], [-3.041, -4.191, -6.801], [-1.521, -10.325, -6.798], [-4.554, -10.302, -6.799], [-0.003, -4.174, -6.794], [-4.556, -7.047, -6.27], [-3.038, -0.916, -6.272], [-1.52, -7.036, -6.267], [-0.004, -0.918, -6.266], [-4.558, -10.77, -5.038], [-3.041, -4.649, -5.038], [-1.519, -10.779, -5.036], [0.001, -4.645, -5.035], [-4.557, -7.505, -4.484], [-3.038, -1.377, -4.484], [-1.519, -7.505, -4.484], [0.0, -1.377, -4.484], [-4.557, -2.371, -4.196], [-3.038, -8.498, -4.196], [-1.519, -2.371, -4.196], [0.0, -8.498, -4.196], [-4.557, -4.28, -3.866], [-3.038, -10.408, -3.866], [-1.519, -4.28, -3.866], [0.0, -10.408, -3.866], [-4.557, -6.171, -3.178], [-3.038, -0.043, -3.178], [-1.519, -6.171, -3.178], [0.0, -0.043, -3.178], [-4.557, -10.242, -2.462], [-3.038, -4.115, -2.462], [-1.519, -10.242, -2.462], [0.0, -4.115, -2.462], [-4.557, -12.133, -1.775], [-3.038, -6.005, -1.775], [-1.519, -12.133, -1.775], [0.0, -6.005, -1.775], [-4.557, -1.787, -1.445], [-3.038, -7.915, -1.445], [-1.519, -1.787, -1.445], [0.0, -7.915, -1.445], [-4.557, -8.908, -1.156], [-3.038, -2.78, -1.156], [-1.519, -8.908, -1.156], [0.0, -2.78, -1.156], [-4.557, -5.652, -0.616], [-3.038, -11.78, -0.616], [-1.519, -5.652, -0.616], [0.0, -11.78, -0.616], [-4.557, -9.376, 0.616], [-3.038, -3.248, 0.616], [-1.519, -9.376, 0.616], [0.0, -3.248, 0.616], [-4.557, -6.119, 1.156], [-3.038, -12.247, 1.156], [-1.519, -6.119, 1.156], [0.0, -12.247, 1.156], [-4.557, -0.985, 1.445], [-3.038, -7.113, 1.445], [-1.519, -0.985, 1.445], [0.0, -7.113, 1.445], [-4.557, -2.894, 1.775], [-3.038, -9.022, 1.775], [-1.519, -2.894, 1.775], [0.0, -9.022, 1.775], [-4.557, -4.785, 2.462], [-3.038, -10.913, 2.462], [-1.519, -4.785, 2.462], [0.0, -10.913, 2.462], [-4.557, -8.857, 3.178], [-3.038, -2.729, 3.178], [-1.519, -8.857, 3.178], [0.0, -2.729, 3.178], [-4.557, -10.747, 3.866], [-3.038, -4.619, 3.866], [-1.519, -10.747, 3.866], [0.0, -4.619, 3.866], [-4.557, -0.401, 4.196], [-3.038, -6.529, 4.196], [-1.519, -0.401, 4.196], [0.0, -6.529, 4.196], [-4.557, -7.522, 4.484], [-3.038, -1.394, 4.484], [-1.519, -7.522, 4.484], [0.0, -1.394, 4.484], [-4.555, -4.248, 5.047], [-3.036, -10.395, 5.038], [-1.522, -4.245, 5.042], [-0.0, -10.385, 5.036], [-4.563, -7.995, 6.249], [-3.035, -1.852, 6.285], [-1.517, -7.978, 6.257], [0.0, -1.87, 6.274], [-3.034, -10.881, 6.792], [-6.071, -10.857, 6.79], [-1.522, -4.69, 6.811], [-4.557, -4.671, 6.827], [-6.076, -5.68, 7.133], [-4.559, -11.856, 7.149], [-1.509, -11.845, 7.17], [-3.041, -5.677, 7.166], [-3.04, -7.606, 7.364], [-6.076, -7.606, 7.38], [-1.521, -1.512, 7.428], [-4.554, -1.525, 7.439], [-3.03, -9.513, 8.066], [-0.015, -9.524, 8.106], [-1.526, -3.392, 8.182], [-4.543, -3.377, 8.194], [-4.543, -7.442, 8.745], [-1.51, -7.421, 8.785], [-0.02, -1.331, 8.824], [-3.026, -1.32, 8.916], [-4.512, -9.333, 9.448], [-1.551, -9.333, 9.473], [-0.045, -3.207, 9.58], [-2.986, -3.158, 9.691], [-5.98, -5.11, 9.906], [-4.604, -11.202, 9.896], [-1.6, -11.215, 10.001], [-0.066, -12.177, 9.987], [-2.996, -5.109, 10.065], [-1.45, -6.08, 10.038], [-4.483, -6.148, 10.043], [-3.111, 0.022, 10.219], [-6.058, -8.936, 10.569], [-3.021, -8.961, 10.592], [-4.624, -2.826, 10.757], [-1.475, -2.949, 10.868], [-4.495, -7.042, 11.713], [-0.127, -0.538, 11.76], [-1.049, -6.635, 11.804], [-3.482, -0.684, 11.884], [-5.999, -8.12, 12.15], [-4.892, -1.838, 12.238], [-3.179, -8.392, 12.364], [-1.291, -3.201, 12.863], [-0.274, -5.208, 12.905], [-6.088, -11.355, 13.07], [-4.239, -6.088, 13.484], [-1.114, -9.348, 13.591], [-3.989, -12.204, 13.719], [-3.341, -4.021, 13.682], [-3.314, -10.101, 13.843], [-2.21, -1.431, 14.144], [-2.476, -7.439, 14.317], [-4.612, -2.284, 14.531], [-4.792, -8.373, 14.683], [-1.654, -11.514, 14.849], [-1.745, -5.263, 14.854], [-5.551, -6.17, 15.376], [-5.461, -0.192, 15.456], [-0.41, -3.401, 15.415], [-0.329, -9.705, 15.736], [-4.161, -4.368, 16.043], [-4.148, -10.545, 16.094], [-1.175, -1.324, 16.353], [-1.159, -7.502, 16.228], [-3.448, -2.179, 16.694], [-3.46, -8.326, 16.716], [-2.484, -5.668, 17.096], [-2.481, -11.793, 17.107], [-4.728, -6.469, 17.619], [-4.735, -0.354, 17.703], [-1.66, -3.496, 17.562], [-1.701, -9.582, 17.669], [-5.475, -4.283, 18.131], [-5.475, -10.403, 18.157], [-0.375, -1.714, 18.559], [-0.374, -7.773, 18.501], [-4.172, -2.502, 19.028], [-4.17, -8.599, 19.021], [-1.113, -11.739, 19.06], [-1.122, -5.568, 19.099], [-3.375, -0.316, 19.644], [-3.418, -6.414, 19.658], [-2.42, -3.762, 19.911], [-2.433, -9.908, 19.917], [-4.725, -4.612, 20.469], [-4.707, -10.746, 20.406], [-1.669, -1.586, 20.585], [-1.681, -7.711, 20.503], [-5.46, -2.412, 21.076], [-5.478, -8.533, 21.037], [-0.373, 0.27, 21.322], [-0.397, -5.903, 21.421], [-4.099, -0.603, 21.916], [-4.198, -6.717, 21.97], [-1.128, -9.794, 21.958], [-1.099, -3.714, 22.0], [-3.384, -10.629, 22.38], [-3.358, -4.53, 22.45], [-2.42, -1.911, 22.887], [-2.467, -8.018, 22.798]]}, "structure_relaxed_in_r2scan": {"lattice_angstrom": [[-6.077, 0.0, 0.0], [0.0, -12.256, 0.0], [-1.484, -5.459, 38.505]], "species": ["Ni", "Ni", "Ni", "Ni", "Ge", "Ge", "Ge", "Ge", "Ni", "Ni", "Ni", "Ni", "Ge", "Ge", "Ni", "Ni", "Ge", "Ge", "O", "O", "O", "O", "O", "O", "O", "O", "Ga", "Ga", "Ga", "O", "O", "Ga", "O", "O", "Ga", "Ga", "Ga", "Ga", "O", "O", "O", "O", "O", "O", "O", "O", "Ga", "Ga", "Ga", "Ga", "O", "O", "O", "O", "Ga", "Ga", "Ga", "Ga", "O", "O", "O", "O", "O", "O", "O", "O", "Ga", "Ga", "Ga", "Ga", "O", "O", "O", "O", "Ga", "Ga", "Ga", "Ga", "O", "O", "O", "O", "O", "O", "O", "O", "Ga", "Ga", "Ga", "Ga", "O", "O", "O", "O", "Ga", "Ga", "Ga", "Ga", "O", "O", "O", "O", "O", "O", "O", "O", "Ga", "Ga", "Ga", "Ga", "O", "O", "O", "O", "Ga", "Ga", "Ga", "Ga", "O", "O", "O", "O", "O", "O", "O", "O", "Ga", "Ga", "Ga", "Ga", "O", "O", "O", "O", "Ga", "Ga", "Ga", "Ga", "O", "O", "O", "O", "O", "O", "O", "O", "Ga", "Ga", "Ga", "Ga", "O", "O", "O", "O", "Ga", "Ga", "Ga", "Ga", "O", "O", "O", "O", "O", "O", "O", "O", "Ga", "Ga", "Ga", "Ga", "O", "O", "O", "Ga", "O", "Ga", "Ga", "Ga", "O", "O", "O", "O", "O", "O", "O", "O", "Ge", "Ge", "Ni", "Ni", "Ge", "Ge", "Ni", "Ni", "Ni", "Ge", "Ge", "Ge", "Ge", "Ni", "Ni", "Ni", "Ni", "Ge", "Ge", "Ge", "Ge", "Ni", "Ni", "Ni", "Ni", "Ge", "Ge", "Ge", "Ge", "Ni", "Ni", "Ni", "Ni", "Ge", "Ge", "Ge", "Ge", "Ni", "Ni", "Ni", "Ni", "Ge", "Ge", "Ge", "Ge", "Ni", "Ni", "Ni", "Ni", "Ge", "Ge", "Ge", "Ge", "Ni", "Ni", "Ni", "Ni", "Ge", "Ge", "Ge", "Ge"], "cartesian_positions_angstrom": [[-3.268, -3.48, -15.05], [-0.204, -6.474, -15.059], [-3.15, -9.585, -15.038], [-0.158, -0.328, -14.84], [-4.059, -7.384, -14.728], [-3.969, -1.316, -14.475], [-4.944, -4.822, -14.036], [-4.87, -10.828, -13.982], [-2.702, -5.711, -13.884], [-2.649, -11.715, -13.7], [-5.541, -8.696, -13.579], [-5.761, -2.641, -13.654], [-1.509, -9.746, -13.127], [-1.764, -3.718, -13.18], [-4.744, -0.355, -12.494], [-0.478, -5.544, -12.543], [-1.52, -0.771, -12.24], [-3.074, -7.017, -12.129], [-2.54, -2.334, -11.892], [-4.526, -8.112, -11.851], [-6.037, -1.797, -11.811], [-1.818, -8.339, -11.773], [-0.056, -5.932, -10.711], [-4.526, -12.165, -10.658], [-1.517, -12.239, -10.609], [-3.054, -6.103, -10.581], [-4.597, -8.897, -10.181], [-6.023, -2.728, -10.161], [-2.969, -2.777, -10.118], [-4.51, -3.748, -10.037], [-0.03, -9.921, -9.995], [-1.562, -8.936, -10.022], [-1.446, -3.75, -9.838], [-3.092, -9.913, -9.851], [-4.632, -5.676, -9.567], [-6.028, -11.827, -9.531], [-3.065, -11.809, -9.52], [-1.491, -5.656, -9.5], [-4.593, -7.582, -8.825], [-3.034, -1.459, -8.807], [-6.056, -1.455, -8.792], [-1.512, -7.569, -8.786], [-3.041, -5.492, -8.125], [-1.516, -11.627, -8.125], [-6.063, -5.498, -8.099], [-4.561, -11.635, -8.094], [-1.514, -1.266, -7.422], [-3.046, -7.38, -7.425], [-6.072, -7.399, -7.411], [-4.556, -1.272, -7.409], [-4.554, -3.19, -7.124], [-0.004, -9.32, -7.122], [-3.033, -9.301, -7.095], [-1.521, -3.178, -7.08], [-3.037, -4.179, -6.802], [-1.521, -10.311, -6.8], [-4.553, -10.292, -6.802], [-0.0, -4.164, -6.796], [-4.556, -7.042, -6.258], [-3.036, -0.91, -6.258], [-1.519, -7.034, -6.256], [-0.0, -0.912, -6.253], [-4.557, -10.755, -5.026], [-3.04, -4.634, -5.024], [-1.519, -10.762, -5.024], [0.002, -4.632, -5.023], [-4.557, -7.505, -4.484], [-3.038, -1.377, -4.484], [-1.519, -7.505, -4.484], [0.0, -1.377, -4.484], [-4.557, -2.371, -4.196], [-3.038, -8.498, -4.196], [-1.519, -2.371, -4.196], [0.0, -8.498, -4.196], [-4.557, -4.28, -3.866], [-3.038, -10.408, -3.866], [-1.519, -4.28, -3.866], [0.0, -10.408, -3.866], [-4.557, -6.171, -3.178], [-3.038, -0.043, -3.178], [-1.519, -6.171, -3.178], [0.0, -0.043, -3.178], [-4.557, -10.242, -2.462], [-3.038, -4.115, -2.462], [-1.519, -10.242, -2.462], [0.0, -4.115, -2.462], [-4.557, -12.133, -1.775], [-3.038, -6.005, -1.775], [-1.519, -12.133, -1.775], [0.0, -6.005, -1.775], [-4.557, -1.787, -1.445], [-3.038, -7.915, -1.445], [-1.519, -1.787, -1.445], [0.0, -7.915, -1.445], [-4.557, -8.908, -1.156], [-3.038, -2.78, -1.156], [-1.519, -8.908, -1.156], [0.0, -2.78, -1.156], [-4.557, -5.652, -0.616], [-3.038, -11.78, -0.616], [-1.519, -5.652, -0.616], [0.0, -11.78, -0.616], [-4.557, -9.376, 0.616], [-3.038, -3.248, 0.616], [-1.519, -9.376, 0.616], [0.0, -3.248, 0.616], [-4.557, -6.119, 1.156], [-3.038, -12.247, 1.156], [-1.519, -6.119, 1.156], [0.0, -12.247, 1.156], [-4.557, -0.985, 1.445], [-3.038, -7.113, 1.445], [-1.519, -0.985, 1.445], [0.0, -7.113, 1.445], [-4.557, -2.894, 1.775], [-3.038, -9.022, 1.775], [-1.519, -2.894, 1.775], [0.0, -9.022, 1.775], [-4.557, -4.785, 2.462], [-3.038, -10.913, 2.462], [-1.519, -4.785, 2.462], [0.0, -10.913, 2.462], [-4.557, -8.857, 3.178], [-3.038, -2.729, 3.178], [-1.519, -8.857, 3.178], [0.0, -2.729, 3.178], [-4.557, -10.747, 3.866], [-3.038, -4.619, 3.866], [-1.519, -10.747, 3.866], [0.0, -4.619, 3.866], [-4.557, -0.401, 4.196], [-3.038, -6.529, 4.196], [-1.519, -0.401, 4.196], [0.0, -6.529, 4.196], [-4.557, -7.522, 4.484], [-3.038, -1.394, 4.484], [-1.519, -7.522, 4.484], [0.0, -1.394, 4.484], [-4.557, -4.264, 5.032], [-3.039, -10.409, 5.027], [-1.523, -4.262, 5.023], [-0.002, -10.403, 5.026], [-4.566, -7.998, 6.244], [-3.047, -1.855, 6.266], [-1.523, -7.986, 6.249], [-0.004, -1.867, 6.261], [-3.045, -10.877, 6.799], [-6.084, -10.859, 6.8], [-1.527, -4.717, 6.799], [-4.565, -4.705, 6.818], [-6.083, -5.709, 7.081], [-4.57, -11.858, 7.11], [-1.523, -11.856, 7.125], [-3.048, -5.702, 7.114], [-3.044, -7.627, 7.395], [-6.084, -7.63, 7.407], [-1.534, -1.52, 7.428], [-4.564, -1.516, 7.438], [-3.04, -9.527, 8.078], [-0.027, -9.534, 8.11], [-1.538, -3.402, 8.126], [-4.555, -3.393, 8.159], [-4.558, -7.454, 8.755], [-1.531, -7.425, 8.785], [-0.034, -1.34, 8.811], [-3.061, -1.324, 8.864], [-4.528, -9.34, 9.502], [-1.558, -9.355, 9.507], [-0.062, -3.233, 9.547], [-3.07, -3.201, 9.609], [-6.016, -5.13, 9.849], [-4.614, -11.227, 9.897], [-1.594, -11.256, 9.975], [-0.063, -12.23, 10.055], [-3.043, -5.136, 10.003], [-1.486, -6.091, 10.08], [-4.532, -6.175, 10.102], [-3.115, -0.002, 10.214], [-6.083, -8.92, 10.582], [-3.028, -8.984, 10.614], [-4.658, -2.844, 10.73], [-1.55, -2.963, 10.72], [-4.536, -7.076, 11.746], [-0.072, -0.612, 11.806], [-1.107, -6.599, 11.832], [-3.407, -0.757, 11.861], [-6.077, -8.073, 12.182], [-4.808, -1.892, 12.287], [-3.086, -8.39, 12.407], [-1.585, -3.082, 12.591], [-0.325, -5.026, 13.062], [-5.995, -11.358, 13.113], [-4.283, -6.134, 13.539], [-1.083, -9.35, 13.652], [-3.898, -12.245, 13.737], [-3.261, -4.12, 13.832], [-3.292, -10.116, 13.882], [-2.173, -1.503, 14.288], [-2.461, -7.43, 14.406], [-4.542, -2.318, 14.614], [-4.725, -8.405, 14.776], [-1.578, -11.528, 14.884], [-1.659, -5.315, 15.047], [-5.486, -6.224, 15.476], [-5.376, -0.204, 15.482], [-0.266, -3.494, 15.695], [-0.3, -9.712, 15.8], [-4.073, -4.391, 16.199], [-4.093, -10.556, 16.163], [-1.066, -1.343, 16.405], [-1.125, -7.517, 16.365], [-3.378, -2.171, 16.775], [-3.424, -8.334, 16.819], [-2.421, -5.697, 17.267], [-2.397, -11.8, 17.167], [-4.709, -6.497, 17.746], [-4.69, -0.369, 17.76], [-1.64, -3.476, 17.734], [-1.647, -9.593, 17.762], [-5.43, -4.294, 18.263], [-5.413, -10.41, 18.219], [-0.31, -1.712, 18.662], [-0.351, -7.803, 18.628], [-4.086, -2.528, 19.12], [-4.132, -8.623, 19.123], [-1.048, -11.739, 19.158], [-1.073, -5.589, 19.264], [-3.32, -0.319, 19.712], [-3.387, -6.438, 19.765], [-2.378, -3.802, 20.075], [-2.38, -9.932, 20.023], [-4.689, -4.648, 20.59], [-4.671, -10.786, 20.469], [-1.63, -1.607, 20.676], [-1.658, -7.735, 20.626], [-5.401, -2.437, 21.171], [-5.437, -8.582, 21.153], [-0.352, 0.275, 21.442], [-0.371, -5.937, 21.583], [-4.044, -0.649, 21.994], [-4.165, -6.768, 22.04], [-1.11, -9.787, 22.093], [-1.051, -3.722, 22.123], [-3.377, -10.652, 22.476], [-3.333, -4.574, 22.59], [-2.343, -1.891, 23.01], [-2.414, -7.978, 22.938]]}}, {"contact_face": "(110)", "contact_strains_percent": [4.7, -3.2], "area_angstrom2": 74.5, "formula": "Ga64Ge38Ni37O105", "electron_barrier_eV": 0.56, "hole_barrier_eV": 3.63, "interface_energy_J_per_m2": 0.9, "rough_electron_barriers_at_the_semiconductors_upper_and_lower_faces_from_the_field_in_its_middle_eV": [0.35, 0.77], "k_mesh": [4, 2, 1], "largest_force_eV_per_angstrom": 0.057, "relaxation_settled": true, "thickest_mixed_layer_angstrom": 1.1, "contact_atoms": 75, "contact_atoms_over_3.6_angstrom_from_the_semiconductors": 42, "structure_from_the_learned_potential": {"lattice_angstrom": [[-6.077, 0.0, 0.0], [0.0, -12.256, 0.0], [-1.25, 5.569, 37.911]], "species": ["Ge", "Ge", "Ge", "Ge", "Ni", "Ni", "Ni", "Ni", "Ge", "Ge", "Ge", "Ge", "Ni", "Ni", "Ni", "Ni", "O", "Ge", "Ge", "Ni", "Ge", "Ge", "O", "O", "O", "O", "O", "O", "O", "O", "Ga", "Ga", "Ga", "O", "Ga", "O", "O", "O", "Ga", "Ga", "Ga", "Ga", "O", "O", "O", "O", "O", "O", "O", "O", "Ga", "Ga", "Ga", "Ga", "O", "O", "O", "O", "Ga", "Ga", "Ga", "Ga", "O", "O", "O", "O", "O", "O", "O", "O", "Ga", "Ga", "Ga", "Ga", "O", "O", "O", "O", "Ga", "Ga", "Ga", "Ga", "O", "O", "O", "O", "O", "O", "O", "O", "Ga", "Ga", "Ga", "Ga", "O", "O", "O", "O", "Ga", "Ga", "Ga", "Ga", "O", "O", "O", "O", "O", "O", "O", "O", "Ga", "Ga", "Ga", "Ga", "O", "O", "O", "O", "Ga", "Ga", "Ga", "Ga", "O", "O", "O", "O", "O", "O", "O", "O", "Ga", "Ga", "Ga", "Ga", "O", "O", "O", "O", "Ga", "Ga", "Ga", "Ga", "O", "O", "O", "O", "O", "O", "O", "O", "Ga", "Ga", "Ga", "Ga", "O", "O", "O", "O", "Ga", "Ga", "Ga", "Ga", "O", "O", "O", "O", "O", "O", "O", "O", "Ga", "Ga", "Ga", "Ga", "O", "O", "O", "O", "Ga", "Ga", "Ga", "Ga", "O", "O", "O", "O", "O", "O", "O", "O", "Ge", "Ge", "Ge", "Ni", "Ni", "Ni", "Ni", "Ge", "Ge", "Ge", "Ni", "Ni", "Ni", "Ni", "Ge", "Ge", "Ge", "Ge", "Ni", "Ni", "Ni", "Ni", "Ge", "Ge", "Ge", "Ge", "Ni", "Ni", "Ni", "Ni", "Ge", "Ge", "Ge", "Ge", "Ni", "Ni", "Ni", "Ni", "Ge", "Ge", "Ge", "Ge", "Ni", "Ni", "Ni", "Ni", "Ge", "Ge", "Ge", "Ge", "Ni", "Ni", "Ni", "Ni"], "cartesian_positions_angstrom": [[-0.173, -5.964, -15.898], [-0.051, -12.101, -15.911], [-1.022, -8.486, -15.537], [-1.009, -2.368, -15.418], [-4.877, -7.7, -15.143], [-1.753, -10.681, -15.119], [-4.797, -1.599, -14.998], [-1.804, -4.654, -14.886], [-4.03, -3.75, -14.278], [-4.018, -9.784, -14.368], [-3.19, -0.124, -14.245], [-3.067, -6.669, -14.096], [-5.397, -5.518, -13.784], [-5.346, -11.634, -13.644], [-2.361, -2.379, -13.532], [-2.101, -8.761, -13.474], [-0.938, -10.542, -13.183], [-0.762, -4.017, -12.79], [-1.354, -12.202, -12.536], [-2.908, -5.015, -12.514], [-5.872, -7.05, -12.177], [-4.816, -1.056, -12.128], [-1.318, -8.043, -11.875], [-3.298, -2.038, -11.796], [-4.604, -8.227, -11.803], [-6.031, -2.388, -11.714], [-3.02, -5.808, -10.792], [-1.508, -12.163, -10.738], [-6.033, -6.048, -10.65], [-4.626, -0.037, -10.632], [-1.501, -8.902, -10.23], [-4.54, -8.929, -10.14], [-3.052, -2.779, -10.103], [-3.012, -9.953, -10.076], [-6.069, -2.84, -9.901], [-6.075, -9.932, -9.944], [-1.534, -3.776, -9.903], [-4.54, -3.788, -9.768], [-1.544, -5.723, -9.568], [-4.488, -5.705, -9.548], [-3.048, -11.819, -9.523], [-0.02, -11.776, -9.458], [-1.54, -7.596, -8.887], [-4.522, -7.587, -8.838], [-3.023, -1.431, -8.82], [-0.022, -1.416, -8.757], [-1.533, -11.622, -8.149], [-0.01, -5.518, -8.131], [-4.549, -11.618, -8.136], [-3.024, -5.531, -8.116], [-6.071, -7.398, -7.437], [-3.035, -7.415, -7.422], [-1.526, -1.277, -7.381], [-4.56, -1.268, -7.378], [-3.039, -9.335, -7.18], [0.003, -9.322, -7.162], [-1.516, -3.197, -7.128], [-4.567, -3.184, -7.091], [-3.042, -4.193, -6.805], [-0.003, -4.213, -6.793], [-1.517, -10.291, -6.805], [-4.557, -10.294, -6.795], [-4.557, -7.061, -6.273], [-3.04, -0.89, -6.26], [-1.515, -7.075, -6.281], [-0.005, -0.876, -6.252], [-4.556, -10.77, -5.039], [-3.037, -4.648, -5.037], [-1.52, -10.765, -5.045], [-0.002, -4.657, -5.029], [-4.557, -7.505, -4.484], [-3.038, -1.377, -4.484], [-1.519, -7.505, -4.484], [0.0, -1.377, -4.484], [-4.557, -2.371, -4.196], [-3.038, -8.498, -4.196], [-1.519, -2.371, -4.196], [0.0, -8.498, -4.196], [-4.557, -4.28, -3.866], [-3.038, -10.408, -3.866], [-1.519, -4.28, -3.866], [0.0, -10.408, -3.866], [-4.557, -6.171, -3.178], [-3.038, -0.043, -3.178], [-1.519, -6.171, -3.178], [0.0, -0.043, -3.178], [-4.557, -10.242, -2.462], [-3.038, -4.115, -2.462], [-1.519, -10.242, -2.462], [0.0, -4.115, -2.462], [-4.557, -12.133, -1.775], [-3.038, -6.005, -1.775], [-1.519, -12.133, -1.775], [0.0, -6.005, -1.775], [-4.557, -1.787, -1.445], [-3.038, -7.915, -1.445], [-1.519, -1.787, -1.445], [0.0, -7.915, -1.445], [-4.557, -8.908, -1.156], [-3.038, -2.78, -1.156], [-1.519, -8.908, -1.156], [0.0, -2.78, -1.156], [-4.557, -5.652, -0.616], [-3.038, -11.78, -0.616], [-1.519, -5.652, -0.616], [0.0, -11.78, -0.616], [-4.557, -9.376, 0.616], [-3.038, -3.248, 0.616], [-1.519, -9.376, 0.616], [0.0, -3.248, 0.616], [-4.557, -6.119, 1.156], [-3.038, -12.247, 1.156], [-1.519, -6.119, 1.156], [0.0, -12.247, 1.156], [-4.557, -0.985, 1.445], [-3.038, -7.113, 1.445], [-1.519, -0.985, 1.445], [0.0, -7.113, 1.445], [-4.557, -2.894, 1.775], [-3.038, -9.022, 1.775], [-1.519, -2.894, 1.775], [0.0, -9.022, 1.775], [-4.557, -4.785, 2.462], [-3.038, -10.913, 2.462], [-1.519, -4.785, 2.462], [0.0, -10.913, 2.462], [-4.557, -8.857, 3.178], [-3.038, -2.729, 3.178], [-1.519, -8.857, 3.178], [0.0, -2.729, 3.178], [-4.557, -10.747, 3.866], [-3.038, -4.619, 3.866], [-1.519, -10.747, 3.866], [0.0, -4.619, 3.866], [-4.557, -0.401, 4.196], [-3.038, -6.529, 4.196], [-1.519, -0.401, 4.196], [0.0, -6.529, 4.196], [-4.557, -7.522, 4.484], [-3.038, -1.394, 4.484], [-1.519, -7.522, 4.484], [0.0, -1.394, 4.484], [-4.556, -4.251, 5.038], [-3.037, -10.378, 5.039], [-1.52, -4.251, 5.042], [-0.002, -10.377, 5.039], [-4.553, -7.979, 6.269], [-3.039, -1.855, 6.274], [-1.515, -7.966, 6.275], [-0.008, -1.868, 6.27], [-4.555, -4.731, 6.789], [-1.515, -4.731, 6.794], [-3.039, -10.842, 6.799], [-6.076, -10.822, 6.804], [-4.561, -11.836, 7.122], [0.002, -5.704, 7.153], [-1.518, -11.817, 7.162], [-3.034, -5.693, 7.179], [-4.565, -1.49, 7.399], [-3.033, -7.617, 7.404], [-1.525, -1.474, 7.405], [-6.07, -7.634, 7.42], [-3.017, -9.504, 8.118], [-4.552, -3.401, 8.121], [-0.001, -9.512, 8.139], [-1.535, -3.407, 8.145], [-4.537, -7.437, 8.812], [-0.043, -1.324, 8.817], [-3.019, -1.338, 8.845], [-1.509, -7.444, 8.853], [-0.043, -3.242, 9.456], [-4.48, -9.337, 9.501], [-3.064, -3.22, 9.502], [-1.552, -9.312, 9.583], [-4.534, -11.228, 9.831], [-6.031, -5.11, 9.938], [-1.537, -11.218, 10.002], [-2.998, -5.116, 10.051], [0.004, -12.179, 10.045], [-4.514, -6.124, 10.113], [-1.466, -6.128, 10.144], [-3.044, 0.022, 10.127], [-4.656, -2.817, 10.604], [-6.007, -9.007, 10.64], [-3.043, -8.985, 10.743], [-1.554, -3.007, 10.762], [-5.981, -0.512, 11.788], [-3.302, -0.786, 11.777], [-1.054, -6.856, 11.831], [-4.481, -6.835, 11.841], [-4.822, -1.88, 12.122], [-5.778, -8.159, 12.18], [-1.725, -3.491, 12.521], [-3.221, -8.307, 12.558], [-0.734, -11.763, 13.397], [-3.731, -3.223, 13.671], [-3.755, -5.861, 13.526], [-1.686, -6.835, 13.659], [-2.298, -1.182, 13.399], [-2.191, -9.953, 13.743], [-0.156, -2.464, 14.038], [-0.13, -8.849, 14.292], [-1.662, -4.609, 14.539], [-3.049, -11.849, 14.792], [-5.318, -4.63, 14.756], [-5.278, -11.002, 14.979], [-4.254, -7.614, 15.007], [-4.403, -1.483, 15.258], [-0.32, -6.608, 15.553], [-0.557, -0.56, 15.864], [-3.531, -9.673, 15.866], [-3.584, -3.709, 16.084], [-1.258, -8.802, 16.343], [-1.364, -2.775, 16.178], [-2.2, -5.543, 16.636], [-2.207, -11.434, 16.872], [0.046, -4.58, 17.125], [0.016, -10.67, 17.292], [-3.076, -7.617, 17.224], [-3.013, -1.392, 17.212], [-5.314, -6.778, 17.693], [-5.288, -0.594, 17.807], [-4.337, -9.39, 18.138], [-4.39, -3.203, 18.133], [-0.547, -8.554, 18.636], [-0.578, -2.416, 18.492], [-3.608, -11.587, 18.816], [-3.58, -5.429, 18.569], [-1.297, -10.713, 19.352], [-1.297, -4.615, 19.149], [-2.291, -7.253, 19.483], [-2.25, -1.148, 19.493], [0.003, -6.429, 19.992], [0.016, -0.298, 20.088], [-3.051, -9.434, 20.189], [-3.02, -3.348, 20.11], [-5.349, -8.64, 20.67], [-5.335, -2.522, 20.58], [-4.388, -11.207, 21.06], [-4.364, -5.128, 20.887], [-0.572, -10.469, 21.671], [-0.56, -4.313, 21.479], [-3.652, -1.16, 21.442], [-3.6, -7.318, 21.508]]}, "structure_relaxed_in_r2scan": {"lattice_angstrom": [[-6.077, 0.0, 0.0], [0.0, -12.256, 0.0], [-1.207, 5.579, 38.015]], "species": ["Ge", "Ge", "Ge", "Ge", "Ni", "Ni", "Ni", "Ni", "Ge", "Ge", "Ge", "Ge", "Ni", "Ni", "Ni", "Ni", "O", "Ge", "Ge", "Ni", "Ge", "Ge", "O", "O", "O", "O", "O", "O", "O", "O", "Ga", "Ga", "Ga", "O", "Ga", "O", "O", "O", "Ga", "Ga", "Ga", "Ga", "O", "O", "O", "O", "O", "O", "O", "O", "Ga", "Ga", "Ga", "Ga", "O", "O", "O", "O", "Ga", "Ga", "Ga", "Ga", "O", "O", "O", "O", "O", "O", "O", "O", "Ga", "Ga", "Ga", "Ga", "O", "O", "O", "O", "Ga", "Ga", "Ga", "Ga", "O", "O", "O", "O", "O", "O", "O", "O", "Ga", "Ga", "Ga", "Ga", "O", "O", "O", "O", "Ga", "Ga", "Ga", "Ga", "O", "O", "O", "O", "O", "O", "O", "O", "Ga", "Ga", "Ga", "Ga", "O", "O", "O", "O", "Ga", "Ga", "Ga", "Ga", "O", "O", "O", "O", "O", "O", "O", "O", "Ga", "Ga", "Ga", "Ga", "O", "O", "O", "O", "Ga", "Ga", "Ga", "Ga", "O", "O", "O", "O", "O", "O", "O", "O", "Ga", "Ga", "Ga", "Ga", "O", "O", "O", "O", "Ga", "Ga", "Ga", "Ga", "O", "O", "O", "O", "O", "O", "O", "O", "Ga", "Ga", "Ga", "Ga", "O", "O", "O", "O", "Ga", "Ga", "Ga", "Ga", "O", "O", "O", "O", "O", "O", "O", "O", "Ge", "Ge", "Ge", "Ni", "Ni", "Ni", "Ni", "Ge", "Ge", "Ge", "Ni", "Ni", "Ni", "Ni", "Ge", "Ge", "Ge", "Ge", "Ni", "Ni", "Ni", "Ni", "Ge", "Ge", "Ge", "Ge", "Ni", "Ni", "Ni", "Ni", "Ge", "Ge", "Ge", "Ge", "Ni", "Ni", "Ni", "Ni", "Ge", "Ge", "Ge", "Ge", "Ni", "Ni", "Ni", "Ni", "Ge", "Ge", "Ge", "Ge", "Ni", "Ni", "Ni", "Ni"], "cartesian_positions_angstrom": [[-0.19, -6.007, -16.005], [-0.01, -12.134, -16.01], [-1.062, -8.533, -15.677], [-1.07, -2.419, -15.46], [-4.925, -7.762, -15.275], [-1.724, -10.743, -15.128], [-4.828, -1.663, -15.044], [-1.861, -4.724, -14.982], [-4.08, -3.844, -14.363], [-3.993, -9.772, -14.422], [-3.156, -0.219, -14.336], [-3.06, -6.842, -14.246], [-5.377, -5.652, -13.856], [-5.332, -11.675, -13.712], [-2.397, -2.542, -13.511], [-1.967, -8.845, -13.524], [-0.909, -10.56, -13.214], [-0.889, -4.322, -12.914], [-1.341, -12.219, -12.542], [-3.006, -5.233, -12.588], [-5.896, -7.077, -12.179], [-4.769, -0.978, -12.116], [-1.334, -8.088, -11.864], [-3.274, -2.012, -11.798], [-4.614, -8.22, -11.769], [-6.044, -2.159, -11.693], [-3.028, -5.812, -10.769], [-1.498, -12.096, -10.722], [-6.049, -6.07, -10.626], [-4.585, 0.047, -10.612], [-1.501, -8.89, -10.207], [-4.544, -8.919, -10.122], [-3.052, -2.78, -10.122], [-3.012, -9.917, -9.994], [-6.072, -2.79, -9.99], [-6.077, -9.904, -9.864], [-1.526, -3.751, -9.878], [-4.556, -3.766, -9.786], [-1.547, -5.694, -9.572], [-4.505, -5.682, -9.557], [-3.029, -11.796, -9.522], [-0.008, -11.767, -9.466], [-1.541, -7.577, -8.854], [-4.527, -7.57, -8.807], [-3.02, -1.426, -8.814], [-0.01, -1.407, -8.752], [-1.528, -11.611, -8.124], [-0.011, -5.498, -8.115], [-4.544, -11.606, -8.109], [-3.031, -5.502, -8.111], [-6.073, -7.371, -7.44], [-3.036, -7.387, -7.429], [-1.521, -1.26, -7.398], [-4.556, -1.25, -7.397], [-3.037, -9.306, -7.122], [0.003, -9.292, -7.102], [-1.516, -3.173, -7.087], [-4.561, -3.163, -7.067], [-3.04, -4.172, -6.807], [0.0, -4.185, -6.801], [-1.516, -10.276, -6.803], [-4.557, -10.276, -6.793], [-4.556, -7.039, -6.254], [-3.036, -0.891, -6.25], [-1.518, -7.052, -6.263], [-0.002, -0.876, -6.241], [-4.556, -10.755, -5.024], [-3.038, -4.63, -5.026], [-1.52, -10.752, -5.03], [-0.001, -4.633, -5.021], [-4.557, -7.505, -4.484], [-3.038, -1.377, -4.484], [-1.519, -7.505, -4.484], [0.0, -1.377, -4.484], [-4.557, -2.371, -4.196], [-3.038, -8.498, -4.196], [-1.519, -2.371, -4.196], [0.0, -8.498, -4.196], [-4.557, -4.28, -3.866], [-3.038, -10.408, -3.866], [-1.519, -4.28, -3.866], [0.0, -10.408, -3.866], [-4.557, -6.171, -3.178], [-3.038, -0.043, -3.178], [-1.519, -6.171, -3.178], [0.0, -0.043, -3.178], [-4.557, -10.242, -2.462], [-3.038, -4.115, -2.462], [-1.519, -10.242, -2.462], [0.0, -4.115, -2.462], [-4.557, -12.133, -1.775], [-3.038, -6.005, -1.775], [-1.519, -12.133, -1.775], [0.0, -6.005, -1.775], [-4.557, -1.787, -1.445], [-3.038, -7.915, -1.445], [-1.519, -1.787, -1.445], [0.0, -7.915, -1.445], [-4.557, -8.908, -1.156], [-3.038, -2.78, -1.156], [-1.519, -8.908, -1.156], [0.0, -2.78, -1.156], [-4.557, -5.652, -0.616], [-3.038, -11.78, -0.616], [-1.519, -5.652, -0.616], [0.0, -11.78, -0.616], [-4.557, -9.376, 0.616], [-3.038, -3.248, 0.616], [-1.519, -9.376, 0.616], [0.0, -3.248, 0.616], [-4.557, -6.119, 1.156], [-3.038, -12.247, 1.156], [-1.519, -6.119, 1.156], [0.0, -12.247, 1.156], [-4.557, -0.985, 1.445], [-3.038, -7.113, 1.445], [-1.519, -0.985, 1.445], [0.0, -7.113, 1.445], [-4.557, -2.894, 1.775], [-3.038, -9.022, 1.775], [-1.519, -2.894, 1.775], [0.0, -9.022, 1.775], [-4.557, -4.785, 2.462], [-3.038, -10.913, 2.462], [-1.519, -4.785, 2.462], [0.0, -10.913, 2.462], [-4.557, -8.857, 3.178], [-3.038, -2.729, 3.178], [-1.519, -8.857, 3.178], [0.0, -2.729, 3.178], [-4.557, -10.747, 3.866], [-3.038, -4.619, 3.866], [-1.519, -10.747, 3.866], [0.0, -4.619, 3.866], [-4.557, -0.401, 4.196], [-3.038, -6.529, 4.196], [-1.519, -0.401, 4.196], [0.0, -6.529, 4.196], [-4.557, -7.522, 4.484], [-3.038, -1.394, 4.484], [-1.519, -7.522, 4.484], [0.0, -1.394, 4.484], [-4.556, -4.265, 5.026], [-3.038, -10.394, 5.027], [-1.521, -4.265, 5.03], [-0.002, -10.392, 5.026], [-4.555, -7.984, 6.254], [-3.042, -1.858, 6.262], [-1.518, -7.971, 6.261], [-0.008, -1.869, 6.258], [-4.559, -4.73, 6.795], [-1.518, -4.73, 6.8], [-3.044, -10.851, 6.802], [-6.082, -10.834, 6.805], [-4.566, -11.85, 7.081], [-0.001, -5.715, 7.105], [-1.523, -11.834, 7.115], [-3.038, -5.705, 7.127], [-4.567, -1.502, 7.416], [-3.034, -7.624, 7.412], [-1.53, -1.49, 7.417], [-6.073, -7.641, 7.427], [-3.022, -9.507, 8.098], [-4.556, -3.403, 8.113], [-0.006, -9.516, 8.117], [-1.535, -3.404, 8.129], [-4.548, -7.438, 8.789], [-0.044, -1.322, 8.801], [-3.03, -1.338, 8.829], [-1.513, -7.446, 8.83], [-0.057, -3.248, 9.476], [-4.483, -9.343, 9.501], [-3.078, -3.217, 9.532], [-1.552, -9.317, 9.587], [-4.535, -11.235, 9.793], [-6.051, -5.128, 9.885], [-1.548, -11.227, 9.948], [-3.008, -5.133, 9.985], [0.001, -12.179, 10.053], [-4.532, -6.124, 10.109], [-1.481, -6.141, 10.159], [-3.053, 0.015, 10.147], [-4.665, -2.824, 10.603], [-6.01, -9.009, 10.621], [-3.048, -8.975, 10.706], [-1.56, -3.024, 10.737], [-5.986, -0.503, 11.776], [-3.306, -0.824, 11.76], [-1.068, -6.888, 11.816], [-4.501, -6.842, 11.813], [-4.841, -1.883, 12.153], [-5.776, -8.169, 12.186], [-1.721, -3.5, 12.531], [-3.217, -8.328, 12.553], [-0.769, -11.719, 13.402], [-3.723, -3.259, 13.685], [-3.786, -5.906, 13.524], [-1.7, -6.884, 13.669], [-2.245, -1.21, 13.397], [-2.204, -9.945, 13.794], [-0.103, -2.538, 14.028], [-0.109, -8.889, 14.293], [-1.668, -4.672, 14.484], [-3.026, -11.877, 14.761], [-5.319, -4.682, 14.797], [-5.254, -11.06, 14.947], [-4.284, -7.626, 15.054], [-4.396, -1.488, 15.249], [-0.364, -6.636, 15.578], [-0.555, -0.582, 15.848], [-3.553, -9.722, 15.896], [-3.559, -3.704, 16.056], [-1.246, -8.84, 16.344], [-1.32, -2.824, 16.136], [-2.208, -5.55, 16.636], [-2.196, -11.483, 16.853], [0.051, -4.619, 17.161], [0.055, -10.701, 17.288], [-3.052, -7.646, 17.234], [-2.987, -1.452, 17.232], [-5.304, -6.812, 17.683], [-5.271, -0.645, 17.764], [-4.322, -9.392, 18.176], [-4.379, -3.251, 18.12], [-0.524, -8.592, 18.645], [-0.582, -2.448, 18.474], [-3.612, -11.601, 18.781], [-3.57, -5.488, 18.614], [-1.273, -10.74, 19.351], [-1.273, -4.656, 19.162], [-2.247, -7.277, 19.495], [-2.221, -1.132, 19.484], [0.083, -6.416, 19.984], [0.048, -0.314, 20.045], [-3.019, -9.472, 20.222], [-2.989, -3.345, 20.051], [-5.335, -8.638, 20.702], [-5.326, -2.547, 20.554], [-4.387, -11.227, 21.064], [-4.286, -5.12, 20.943], [-0.582, -10.47, 21.669], [-0.5, -4.334, 21.487], [-3.646, -1.189, 21.405], [-3.537, -7.331, 21.507]]}}], "notes_on_the_results": {"known_limit": "This design's search didn't favour stoichiometric faces.", "notes": ["in cell 1 one or more of the contact's atoms have at least four O neighbours, as in their oxide, which the mixed layer's thickness can miss; the barrier is that of this reacted interface", "in cells 1, 2 and 3 the two interfaces together hold much more O than the semiconductor's formula gives, as the search could add and remove atoms; a real contact with less O to draw on could have another barrier", "the chemical potentials given are in the middle of the range that the two crystals allow; the search could add or remove atoms at those, as if from a reservoir, and the interface energy includes what that gained; had the two crystals been their only source, with pure elements left over, the same cells would give about 2.6 J/m², or less if those elements reacted in turn", "at electron barriers under 0.31 eV the Fermi level is inside r²SCAN's own conduction band, whose electrons may hold the barrier up", "the valence edge is the highest level on the k-mesh, without spin–orbit coupling, so the gap and the hole barrier may be a little over this method's converged values"]}, "run_times": ["structure search with the learned potential PET-MAD, 7 runs (238 to 247 atoms): 1,021 to 1,539 s each on 16 vCPUs (AMD EPYC, Intel Xeon).", "r²SCAN relaxation, 3 runs (238 to 247 atoms): 498 to 750 s each on 16 vCPUs (AMD EPYC).", "r²SCAN single point (238 atoms): 838 s on 16 vCPUs (AMD EPYC).", "r²SCAN single point, 2 runs (244 to 247 atoms): 227 to 384 s each on 16 vCPUs (AMD EPYC, Intel Xeon)."]}